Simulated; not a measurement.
{"formula": "Ba3GeO", "space_group": "I4/mcm", "property": "band gap", "method": {"name": "HSE06, without phonons or spin–orbit coupling, but for the values that name the coupling", "program": "dft"}, "notes": ["The change that spin–orbit coupling makes to the gap is from HSE06 made self-consistent with it."], "caution": "The crystal's structure or ground state is in some doubt; see the notes after the results.", "structure": {"cell": {"a": 7.524, "c": 10.747}, "sites": [["Ba", "4a", 0, 0, 0.25], ["Ba", "8h", 0.1987, 0.6987, 0], ["Ge", "4b", 0, 0.5, 0.25], ["O", "4c", 0, 0, 0]], "relaxed_in": "r²SCAN+rVV10", "starting_structure": "a calculated one from the Open Quantum Materials Database"}, "values": {"band_gap_eV": 0.32, "gap_type": "direct", "valence_top_at": "Γ", "conduction_bottom_at": "Γ", "least_direct_gap_eV": 0.32, "band_gap_with_spin_orbit_eV": 0.28, "least_direct_gap_with_spin_orbit_eV": 0.28}, "measured": ["Measured on Ba3GeO (Pnma): optical gap 0.58 eV (at an unstated temperature, by diffuse reflectance, on a polycrystal)."], "ground_state": {"method": "r²SCAN+rVV10", "program": "dft", "energy_above_hull_meV_per_atom": 9, "band_gap_eV": 0.17, "magnetic_order": "none"}, "notes_on_the_results": {"notes": ["The remaining notes are on the crystal's structure and ground state.", "The crystal lies 9 meV per atom above another structure of this formula, one from the Materials Project in space group Pnma."], "on_the_method": {"known_error": "In our tests on 27 semiconductors to which it gave under 1 eV, HSE06 missed the measured gap by 0.2 eV on average."}}, "run_times": {"this_property": ["HSE06 single point with band energies, 6 runs (10 atoms): from 14 s (3×3×3 k-mesh, bands at 1 k-point) to 29 s (75 k-points, bands at 3 k-points) on 16 vCPUs (AMD EPYC), summing to 1.9 min.", "r²SCAN+SOC single point with band energies (10 atoms, 75 k-points, with a search for the band edges over many further k-points): 16 s on 16 vCPUs (AMD EPYC).", "HSE06+SOC single point (10 atoms, 3×3×3 k-mesh): 56 s on 16 vCPUs (AMD EPYC).", "HSE06+SOC single point with band energies, 3 runs (10 atoms, 3×3×3 k-mesh, bands at 3 k-points): 1.8 to 2.4 min each on 16 vCPUs (AMD EPYC), summing to 6.3 min.", "r²SCAN single point, 2 runs (10 atoms): 6 s (3×3×3 k-mesh) and 8 s (5×5×5 k-mesh) on 4 vCPUs (AMD EPYC).", "r²SCAN single point with band energies, 3 runs (10 atoms, 75 k-points): from 7 s (bands at 10 k-points) to 17 s (bands at 59 k-points) on 4 vCPUs (AMD EPYC), summing to 31 s.", "Together these used 2.6 vCPU-hours."]}}